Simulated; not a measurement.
{"formula": "Rb2CuRhF6", "space_group": "Fm-3m", "property": "refractive index and optical absorption", "method": {"name": "r²SCAN by independent particles, moved to HSE06's gap, without excitons, local fields, phonons or spin–orbit coupling", "program": "dft", "known_error": "In our tests on 54 crystals with direct gaps over 1.2 eV, it missed the refractive index measured below the gap by 3% on average, while Abbe numbers were about a quarter too high, and absorption near the edge was often only half the measured."}, "notes": ["The onsets share the error of HSE06's gap. In our tests on 13 compounds of Ru, Rh or Os without moments, to which it gave under 2.3 eV, HSE06's gap was always wider than the measured one, by 0.35 eV on average.", "Coordinates of k are in the reciprocal axes of the conventional cell.", "The remaining notes are on the crystal's structure and ground state.", "r²SCAN puts Cu's and Ag's filled d levels too high, so such a compound's gap is typically 1 to 2 eV too narrow, and can close."], "caution": "Some of these results are doubtful; see the notes after them.", "structure": {"cell": {"a": 8.309}, "sites": [["Rb", "8c", 0.25, 0.25, 0.25], ["Cu", "4a", 0, 0, 0], ["Rh", "4b", 0.5, 0.5, 0.5], ["F", "24e", 0.254, 0, 0]], "relaxed_in": "r²SCAN", "starting_structure": "a calculated one from the Alexandria database"}, "values": {"refractive_index_at_long_wavelengths": 2.44, "electronic_permittivity": 5.94, "refractive_index_at_589_nm": 4.55, "abbe_number": null, "onset_of_direct_absorption_at_1_per_μm_eV": 1.9, "onset_above_band_gap_eV": 0.26, "onset_of_direct_absorption_at_10_per_μm_eV": 1.93, "direct_absorption_at_589_nm_per_μm": 37, "efficiency_of_an_ideal_solar_cell_0.5_μm_thick_by_direct_absorption_percent": 20.7}, "ground_state": {"method": "r²SCAN", "program": "dft", "energy_above_hull_meV_per_atom": 39, "magnetic_order": "none"}, "notes_on_the_results": {"notes": ["Every transition is moved up by 0.93 eV, which makes the least direct gap 1.90 eV, as in HSE06. The band gap in HSE06 is 1.65 eV, and without phonons nothing is absorbed between the two.", "The transition across r²SCAN's least direct gap, at a point near k = (0.76, 0, 0), is weak: its Kane energy 2|p|²/m is 0.35 eV, as a mean over polarisations. No transition at that point up to 3.0 eV higher has a mean Kane energy of 1 eV. But absorption is strong just above that gap, so the transition across the least direct gap doesn't describe the edge.", "Up to 9 eV, the mean ε₂, smoothed by 0.1 eV, has peaks of 23 at 2.3 eV, 0.64 at 6.7 eV and 3.0 at 8.1 eV.", "Light of 589 nm lies above the direct gap, so the index there is the real part of a complex one, which we haven't tested and which can change fast with the wavelength. The index doesn't rise from 656 nm to 486, where it is 4.23 and 1.29, so it has no Abbe number.", "Sunlight (AM1.5G) offers 24.2 mA/cm² above the band gap of 1.65 eV, of which a film 500 nm thick on a mirror, with no reflection at its front, absorbs 16.8 by direct transitions. With only the radiative loss of a perfect absorber with that gap, a film's efficiency would be 20.7%."]}, "run_times": {"this_property": ["HSE06 single point with band energies (10 atoms, 5×5×5 k-mesh, bands at 6 k-points): 23 s on 16 vCPUs (Intel Xeon).", "r²SCAN single point with independent-particle optics (10 atoms, 6×6×6 k-mesh, 85 bands, k·p interpolation between the k-points): 25 s on 4 vCPUs (Intel Xeon).", "r²SCAN single point with independent-particle optics (10 atoms, 6×6×6 k-mesh, 1 k-point for the optics, 19 empty bands): 13 s on 4 vCPUs (Intel Xeon).", "Together these used 8.7 vCPU-minutes."]}}